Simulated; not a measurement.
{"formula": "ZnMnTe2", "space_group": "P-4m2", "property": "relaxed structure and formation energy", "method": {"name": "r²SCAN+rVV10", "program": "dft", "known_error": "On compounds with a large volume per atom in our tests, it missed measured formation enthalpies by 0.06 eV per atom and volumes by 1.7% on average. Its competing phases and elements may have used any of our builds. Put on one zero, their energies agreed within 0.13 meV per atom in nine of ten, but about one magnetic run in fifty ended in another state."}, "notes": ["A learned potential took the relaxation's first steps, and DFT finished it. No distortion of lower symmetry was looked for, except any that an order of spins or orbitals brings, so the crystal may be unstable against one.", "The values with spin–orbit coupling rest on a further run, with no atom moved and the spins started along c. All the others leave it out.", "The hull is built from a list of measured and predicted phases of these elements, in the same method. Most of those were relaxed by a learned potential and then loosely by DFT, which in a few left the potential's cell as it was.", "In our tests the cohesive energies of 22 transition metals missed by 0.4 eV per atom on average, and a compound carries its elements' errors in proportion.", "The formation energy is relative to hcp Zn, antiferromagnetic δ-Mn (lower in r²SCAN+rVV10 than its usual form) and trigonal Te.", "The relaxed crystal is itself among the listed phases, one from the Materials Project.", "Its gap is called direct or indirect in the zone of the magnetic cell, which is twice as large as the crystal's primitive cell and folds its bands.", "Without a U, the gap in r²SCAN+rVV10 of a compound with moments on an open d shell can be several times too narrow.", "With spin–orbit coupling a gap in r²SCAN+rVV10 is usually too narrow, so it needn't be nearer the real one than the gap without.", "r²SCAN+rVV10 can choose the wrong magnetic order, or give one to a crystal that really has none."], "caution": "Some of these results are doubtful; see the notes after them.", "structure": {"cell": {"a": 4.34, "c": 6.246}, "sites": [["Zn", "1a", 0, 0, 0], ["Mn", "1c", 0.5, 0.5, 0.5], ["Te", "2g", 0, 0.5, 0.2419]], "relaxed_in": "r²SCAN+rVV10", "before_relaxation": {"source": "a calculated one from the Materials Project", "space_group": "P-4m2", "cell": {"a": 4.405, "c": 6.249}, "sites": [["Zn", "1a", 0, 0, 0], ["Mn", "1c", 0.5, 0.5, 0.5], ["Te", "2g", 0, 0.5, 0.2402]]}}, "values": {"formation_energy_eV_per_atom": -0.53, "energy_above_hull_meV_per_atom": 21, "cohesive_energy_eV_per_atom": 3.07, "band_gap_eV": 1.82, "gap_is_direct": false, "least_direct_gap_eV": 1.94, "density_g_per_cm3": 5.3, "volume_Å3_per_atom": 29.42, "magnetic_order": "antiferromagnetic", "kind_of_order_is_decided_in_this_method": true, "net_moment_μB_per_formula_unit": 0.0, "formation_energy_with_spin_orbit_eV_per_atom": -0.52, "band_gap_with_spin_orbit_eV": 1.63, "dimensions_of_bonding": 3, "is_polar": false, "nearest_neighbours_Å": {"Zn–Te": 2.64, "Mn–Te": 2.7}, "neighbours": {"Zn": "4 Te at 2.64 Å [ZnTe₄ tetrahedron]", "Mn": "4 Te at 2.70 Å [MnTe₄ tetrahedron]", "Te": "2 Zn at 2.64 Å and 2 Mn at 2.70 Å"}, "lowest_mixture_of_other_formulas": [{"formula": "MnTe", "space_group": "P4/nmm", "share_of_atoms": 0.5, "formation_energy_eV_per_atom": -0.568, "structure_is_from": "our own calculations"}, {"formula": "ZnTe", "space_group": "F-43m", "share_of_atoms": 0.5, "formation_energy_eV_per_atom": -0.534, "structure_is_from": "the Materials Project"}], "energy_above_that_mixture_meV_per_atom": 21}, "measured": ["Measured on MnZnTe2 (alloy, F-43m): optical gap 2.0 eV (UV-vis-NIR absorption edge)."], "notes_on_the_results": {"notes": ["Through its 4 Te, Zn shares corners with 4 Zn (Zn–Te–Zn 110°) and 8 Mn. Through its 4 Te, Mn shares corners with 8 Zn and 4 Mn (Mn–Te–Mn 107°).", "The MnTe in the mixture lies 12 meV per atom below its usual form, which is in space group P6_3/mmc (COD 1537607).", "Another structure of this formula, one from the Materials Project in space group R3m, lies 5 meV per atom above the crystal, which counts as a tie, and has nearly the same volume."]}, "run_times": {"relaxation_and_ground_state": ["The learned potential PET-OMat, first guess at the structure, which DFT may not use (4 atoms): 8 s on 4 vCPUs (Intel Xeon).", "r²SCAN+rVV10 single point, 12 runs (spin-polarised): from 5 s (4 atoms, 72 k-points) to 27 s (8 atoms, 144 k-points) on 4 vCPUs, summing to 2.0 min.", "r²SCAN+rVV10 relaxation, 2 runs (spin-polarised, 4 steps): 9 s (4 atoms, 150 k-points) and 11 s (8 atoms, 36 k-points) on 4 vCPUs.", "r²SCAN+rVV10 single point with band energies, 3 runs (8 atoms, spin-polarised): from 18 s (32 k-points, bands at 9 k-points) to 35 s (144 k-points, bands at 49 k-points) on 4 vCPUs, summing to 77 s.", "r²SCAN+rVV10+SOC single point with band energies, 2 runs (8 atoms, 32 k-points): 1.7 min (bands at 9 k-points) and 4.4 min (with a search for the band edges over many further k-points) on 4 vCPUs.", "Together these used 40 vCPU-minutes."]}}